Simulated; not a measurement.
{"formula": "Ca4GdO(BO3)3", "space_group": "Cm", "property": "surface energy and band edges", "of": {"face": "(2 0 -1)", "terminations": ["O, with 2 O at 0.17 Å beneath it as cut", "2 O, with 2 O at 0.12 Å and OB2 at 0.44 Å beneath it as cut"]}, "method": {"name": "r²SCAN on a slab", "program": "dft"}, "notes": ["The cut breaks 10.4 Ca–O (2.35 to 2.46 Å) and 2.6 Gd–O (2.24 to 2.35 Å) bonds per nm², for the two new faces together.", "The slab's two sides differ, so its energy and stress are their means, and any pair of numbers is in the order of the terminations.", "The slab is bare and stoichiometric. A learned potential (PET-OMat, with Tb for Gd) chose its cut.", "The remaining notes are on the crystal's structure and ground state.", "The gap in r²SCAN is typically 20 to 30% too narrow, by our tests.", "r²SCAN can choose the wrong magnetic order, or give one to a crystal that really has none."], "caution": "Some of these results are doubtful; see the notes after them.", "structure": {"cell": {"a": 8.077, "b": 15.998, "c": 3.552, "beta": 101.28}, "sites": [["Ca", "4b", 0, 0.1127, 0], ["Ca", "4b", 0.1227, 0.3175, 0.3293], ["Gd", "2a", 0.3592, 0, 0.6728], ["B", "2a", 0.7341, 0, 0.3733], ["B", "4b", 0.3093, 0.1944, 0.7549], ["O", "2a", 0.1855, 0, 0.0924], ["O", "2a", 0.5599, 0, 0.2765], ["O", "4b", 0.1521, 0.1718, 0.5572], ["O", "4b", 0.3201, 0.4253, 0.4214], ["O", "4b", 0.3279, 0.269, 0.9502], ["O", "4b", 0.4472, 0.1429, 0.7527]], "relaxed_in": "r²SCAN", "starting_structure": "a measured one from the Crystallography Open Database", "slab": {"atoms": 216, "thickness_A": 17.5, "surface_cell": {"a": 9.34, "b": 16.55, "gamma": 87.8}}}, "values": {"mean_surface_energy_J_per_m2": null, "ionisation_energy_eV": null, "electron_affinity_eV": null}, "ground_state": {"method": "r²SCAN", "program": "dft", "energy_above_hull_meV_per_atom": 0, "magnetic_order": "antiferromagnetic"}, "notes_on_the_results": {"notes": ["As cut, the slab has an electric field inside, from a polar cut or from charge that passes between its sides, and it wasn't relaxed. Another termination of this face needn't have one. Such a field tilts a slab's levels, and makes its energy depend on its thickness. So its figures are unreliable, and none is given as a value."], "on_the_method": {"known_error": "None applies, since it gives no value."}}, "run_times": {"this_property": ["The learned potential PET-OMat, first guess at the structure, which DFT may not use (36 atoms): 14 s on 4 vCPUs (AMD EPYC).", "The learned potential PET-OMat, screening and relaxations of candidate slabs, 10 runs: from 6 s (at most 96 atoms) to 8.7 min (at most 200 atoms, 8 faces) on 16 vCPUs, summing to 28 min.", "r²SCAN single point, 23 runs (spin-polarised): from 18 s (36 atoms, 36 k-points) to 33 min (108 atoms, 49 k-points, cell with vacuum) on 16 vCPUs, summing to 3.8 h.", "r²SCAN single point, 5 runs (spin-polarised, cell with vacuum): from 6.5 min (108 atoms, 49 k-points) to 24 min (180 atoms, 28 k-points) on 32 vCPUs (AMD EPYC), summing to 75 min.", "r²SCAN single point with band energies, 2 runs (36 atoms, bands at 1 k-point, spin-polarised): 26 s (12 k-points) and 30 s (3×3×3 k-mesh) on 16 vCPUs (Intel Xeon).", "HSE06 single point with band energies (36 atoms, 12 k-points, bands at 2 k-points, spin-polarised): 1.9 min on 16 vCPUs (Intel Xeon).", "Together these used 108 vCPU-hours.", "These runs were for 9 cuts of its faces together."]}}